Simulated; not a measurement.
{"formula": "ZrSiO4", "space_group": "I4_1/a", "property": "large polarons", "method": {"name": "r²SCAN, by Fröhlich's model and Feynman's solution of it, from the band masses, the Born charges and the vibrations at Γ", "program": "dft", "known_error": "In our tests on six simple semiconductors and halides, the electrons' coupling lay within 20% of the value that follows from measurements in five (listed by Devreese, arXiv:cond-mat/0004497) and was half of it in CuCl (whose measured phonon we took from memory), and holes, edges of d or f bands and compounds of Pb, Bi or Po weren't tested."}, "notes": ["Masses are in electron masses, at the polar phonons' energy from each band edge, and α is the Fröhlich coupling. The model leaves out short-range forces, which can trap a carrier whatever its α.", "Here k is in the reciprocal vectors of the cell that is given.", "The remaining notes are on the crystal's structure and ground state.", "The measured crystal that matches it was made under high pressure, and may be only metastable at normal pressure.", "A real form can lie above another if it is made at high pressure or temperature. DFT can also misrank two forms, as r²SCAN puts rutile above anatase, and hcp Co above bcc.", "The gap in r²SCAN is typically 20 to 30% too narrow, by our tests."], "values": {"electron_frohlich_coupling": 6.93, "electron_polaron_binding_meV": null, "electron_polaron_mass_m_e": null, "hole_frohlich_coupling": 3.67, "hole_polaron_binding_meV": 323, "hole_polaron_mass_m_e": null, "mean_longitudinal_polar_phonon_meV": 84}, "structure": {"origin_choice": 2, "cell": {"a": 4.739, "c": 10.534}, "sites": [["Zr", "4a", 0, 0.25, 0.125], ["Si", "4b", 0, 0.25, 0.625], ["O", "16f", 0.157, 0.0087, 0.2977]], "relaxed_in": "r²SCAN", "starting_structure": "a measured one from the Crystallography Open Database"}, "ground_state": {"method": "r²SCAN", "program": "dft", "energy_above_hull_meV_per_atom": 69, "magnetic_order": "none"}, "notes_on_the_results": {"notes": ["ε∞ is 4.22 and ε₀ is 14.9, and 1/ε∞ − 1/ε₀, as a mean over directions, is 0.169. The longitudinal polar modes that screen most lie between 52 and 126 meV.", "Electrons, at a point near k = (0.39, 0.39, 0.89): the conductivity mass is 8.2, and α uses ⟨√m⟩² = 9.9. Summed over the polar modes, α is 6.93, and with a mean phonon of 83 meV the length √(ħ/2mω) is 2.2 Å. The polaron is bound by 668 meV, and its mass is 200. With the band's anisotropy, the coupling adds to the polaron's mass, to first order, as α = 9.10 would in a round band. By direction and band, the masses run from about 3.2 to 58 or more, so one mass stands for them only roughly. The polaron's binding and mass count as no value, since so strongly coupled a carrier may well trap itself and hop, which a large polaron's model doesn't describe. Many carriers would lie further from the edge than the band was followed, so the conductivity mass and the polaron's mass are rough. Another valley at a point near k = (0, 0, 0.23), 0.08 eV further from the gap, is left out.", "Holes, at Γ: the conductivity mass is 2.4, and α uses ⟨√m⟩² = 2.8, over 2 bands. Summed over the polar modes, α is 3.67, and with a mean phonon of 83 meV the length √(ħ/2mω) is 4.1 Å. The polaron is bound by 323 meV, and its mass is 6.1. The bands' mixing, which is left out, would make the polaron heavier. By direction and band, the masses run from about 0.63 to 7.5 or more, so one mass stands for them only roughly. So heavy a carrier, with so short a length, may really be a small polaron, which this model doesn't describe. Many carriers would lie further from the edge than the band was followed, so the conductivity mass and the polaron's mass are rough. The band is no ellipsoid, and by a rough estimate its warping could change the polaron's mass by over a fifth. So the polaron's mass counts as no value.", "Each band within 0.12 eV of an edge is calculated out to 0.4 Å⁻¹ from it, and interpolated smoothly between the calculated directions. The conductivity mass is from the carriers' mean squared speed in those bands, by Boltzmann's weights. Their kT is set to two fifths of the phonons' energy, so that a parabolic band's current would be carried at that energy.", "For the coupling and the range of masses, a band is taken as a parabola in each direction, which understates α and the polaron's mass where it flattens further out. Where it doesn't reach the phonons' energy, the parabola is fitted where it comes nearest to that, and is rough. In the coupling, a split-off band counts by its Boltzmann factor at 300 K, or is left out if it's over 0.04 eV away and flat in some direction. A polaron's mass is the conductivity mass times the factor that Feynman's whole solution gives for the ellipsoid that best fits its band.", "The remaining notes are on the crystal's structure and ground state.", "The crystal lies 69 meV per atom above another structure of this formula, a measured one (COD 9002555) in space group I4_1/amd."]}, "run_times": {"this_property": ["r²SCAN DFPT Γ-point phonons, permittivity and Born charges with their ground state (12 atoms, 75 k-points): 36 s on 16 vCPUs (AMD EPYC).", "r²SCAN single point with band energies (12 atoms, 75 k-points, bands at 393 k-points): 5 s on 16 vCPUs (AMD EPYC).", "r²SCAN single point with band energies, 4 runs (12 atoms, 75 k-points): from 2 s (bands at 1 k-point) to 3 s (bands at 49 k-points) on 4 vCPUs (AMD EPYC), summing to 9 s.", "Together these used 12 vCPU-minutes."]}}